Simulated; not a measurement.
{"formula": "LaAgTiO4", "space_group": "P4/nmm", "property": "infrared spectrum", "method": {"name": "r²SCAN, from the harmonic vibrations at Γ and the Born charges", "program": "dft", "known_error": "In our tests of r²SCAN on 200 measured infrared and Raman lines of 41 crystals, half of the frequencies were within 1.6% and nine in ten within 7%, soft ones worst, but no intensity was compared with a measurement."}, "notes": ["By symmetry, the optical modes are 6A1g + B1g + 7Eg, seen in Raman spectra alone; 5A2u + 6Eu, seen in infrared spectra alone; and B2u, seen in neither.", "Only a few kinds of bond are examined in naming a mode's motion, so it may also stretch others.", "The lines are at their harmonic, transverse frequencies. Stability away from Γ wasn't calculated. Intensities are areas, averaged over directions and for a mole of the formula as it's written. A relative one has the largest as 100, and is null where symmetry forbids the line. Brackets give the direction of the field that is absorbed. Only the main shares of the kinetic energy are given.", "The remaining notes are on the crystal's structure and ground state.", "r²SCAN puts Cu's and Ag's filled d levels too high, so such a compound's gap is typically 0.8 to 1.5 eV too narrow, and can close."], "values": {"infrared_active_lines": 11, "strongest_line_cm-1": 305, "its_intensity_km_per_mol": 3027, "total_intensity_km_per_mol": 8326, "highest_polar_longitudinal_frequency_cm-1": 845, "lines": [{"frequency_cm-1": 32, "symmetry": "Eg", "relative_intensity": null, "raman_active": true, "kinetic_energy": "Ag 83%"}, {"frequency_cm-1": 34, "symmetry": "Eu (⊥ c)", "relative_intensity": 2, "raman_active": false, "kinetic_energy": "Ag 70%, La 19%"}, {"frequency_cm-1": 73, "symmetry": "Eg", "relative_intensity": null, "raman_active": true, "kinetic_energy": "La 63%"}, {"frequency_cm-1": 78, "symmetry": "A1g", "relative_intensity": null, "raman_active": true, "kinetic_energy": "Ag 89%"}, {"frequency_cm-1": 94, "symmetry": "A2u (∥ c)", "relative_intensity": 2, "raman_active": false, "kinetic_energy": "Ag 64%, La 25%"}, {"frequency_cm-1": 125, "symmetry": "Eu (⊥ c)", "relative_intensity": 7, "raman_active": false, "kinetic_energy": "O 44%, La 33%, Ti 22%"}, {"frequency_cm-1": 136, "symmetry": "Eg", "relative_intensity": null, "raman_active": true, "kinetic_energy": "O 39%, Ti 32%, La 26%"}, {"frequency_cm-1": 146, "symmetry": "A1g", "relative_intensity": null, "raman_active": true, "kinetic_energy": "La 38%, Ti 28%, O 24%"}, {"frequency_cm-1": 175, "symmetry": "Eu (⊥ c)", "relative_intensity": 25, "raman_active": false, "kinetic_energy": "O 96%"}, {"frequency_cm-1": 203, "symmetry": "A2u (∥ c)", "relative_intensity": 5, "raman_active": false, "kinetic_energy": "Ti 41%, O 30%, La 24%"}, {"frequency_cm-1": 205, "symmetry": "Eg", "relative_intensity": null, "raman_active": true, "kinetic_energy": "O 90%"}, {"frequency_cm-1": 215, "symmetry": "Eu (⊥ c)", "relative_intensity": 9, "raman_active": false, "kinetic_energy": "O 63%, Ti 33%"}, {"frequency_cm-1": 232, "symmetry": "A1g", "relative_intensity": null, "raman_active": true, "kinetic_energy": "La 54%, Ti 30%, O 15%"}, {"frequency_cm-1": 252, "symmetry": "Eg", "relative_intensity": null, "raman_active": true, "kinetic_energy": "O 77%, Ti 21%"}, {"frequency_cm-1": 290, "symmetry": "B1g", "relative_intensity": null, "raman_active": true, "kinetic_energy": "O 100%"}, {"frequency_cm-1": 291, "symmetry": "B2u", "relative_intensity": null, "raman_active": false, "kinetic_energy": "O 100%"}, {"frequency_cm-1": 305, "symmetry": "Eu (⊥ c)", "relative_intensity": 100, "raman_active": false, "kinetic_energy": "O 75%, Ti 24%"}, {"frequency_cm-1": 308, "symmetry": "Eg", "relative_intensity": null, "raman_active": true, "kinetic_energy": "O 79%, Ti 19%"}, {"frequency_cm-1": 389, "symmetry": "A1g", "relative_intensity": null, "raman_active": true, "kinetic_energy": "O 96%"}, {"frequency_cm-1": 392, "symmetry": "A2u (∥ c)", "relative_intensity": 51, "raman_active": false, "kinetic_energy": "O 72%, Ti 16%"}, {"frequency_cm-1": 519, "symmetry": "A1g", "relative_intensity": null, "raman_active": true, "kinetic_energy": "O 88%"}, {"frequency_cm-1": 520, "symmetry": "A2u (∥ c)", "relative_intensity": 0, "raman_active": false, "kinetic_energy": "O 93%"}, {"frequency_cm-1": 593, "symmetry": "Eu (⊥ c)", "relative_intensity": 51, "raman_active": false, "kinetic_energy": "O 96%", "motion": "stretches Ti–O"}, {"frequency_cm-1": 594, "symmetry": "Eg", "relative_intensity": null, "raman_active": true, "kinetic_energy": "O 96%", "motion": "stretches Ti–O"}, {"frequency_cm-1": 780, "symmetry": "A2u (∥ c)", "relative_intensity": 24, "raman_active": false, "kinetic_energy": "O 76%, Ti 23%", "motion": "stretches Ti–O"}, {"frequency_cm-1": 848, "symmetry": "A1g", "relative_intensity": null, "raman_active": true, "kinetic_energy": "O 73%, Ti 27%", "motion": "stretches Ti–O"}]}, "structure": {"origin_choice": 2, "cell": {"a": 3.717, "c": 13.532}, "sites": [["Ag", "2c", 0.25, 0.25, 0.0759], ["La", "2c", 0.25, 0.25, 0.3923], ["Ti", "2c", 0.25, 0.25, 0.7739], ["O", "2c", 0.25, 0.25, 0.5692], ["O", "2c", 0.25, 0.25, 0.9046], ["O", "4f", 0.75, 0.25, 0.2649]], "relaxed_in": "r²SCAN", "starting_structure": "a measured one from the Crystallography Open Database"}, "ground_state": {"method": "r²SCAN", "program": "dft", "energy_above_hull_meV_per_atom": 83, "magnetic_order": "none"}, "notes_on_the_results": {"notes": ["The Born charges, as means over directions and each element's atoms, are 1.44 for Ag, 4.14 for La, 5.27 for Ti and −2.71 for O. A line's dipole needn't follow from the mean Born charges, since their principal values run from −4.68 to −1.52 for O."]}, "run_times": {"this_property": ["r²SCAN DFPT Γ-point phonons, permittivity and Born charges with their ground state (14 atoms, 72 k-points, further k-points of its own for the field's response): 31 s on 16 vCPUs (AMD EPYC).", "r²SCAN DFPT Γ-point phonons with their ground state (14 atoms, 324 k-points): 68 s on 16 vCPUs (AMD EPYC).", "Together these used 26 vCPU-minutes."]}}